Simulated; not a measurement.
{"material": "amorphous C₅₇H₃₁Si₁₂ at 1.929 g/cm³", "family": "covalent amorphous films", "design": {"base": "C", "second": "H", "second_percent": 31, "third": "Si", "third_percent": 12, "fourth": null, "fourth_percent": 0, "packing": 76}, "nominal_atomic_percent": {"C": 57.0, "H": 31.0, "Si": 12.0}, "method": "Learned potentials (NEPs) cooled 6 melts of about 129 atoms (starting temperature 3900 to 4000 K) at 8.6 to 35 K/ps, at the design's density. Of several coolings of each, the amorphous one of lowest energy was annealed by the learned potential PET-MAD. The amorphous ones were 5 from NEP89. r²SCAN+rVV10 then relaxed each glass's atoms at 0 K. Springs hindered gas molecules from forming while it was hot, and where there is Si they also hinder any O from bonding to C or H. The density is an input. So fast a quench leaves far more dangling bonds than a real film has, and the composition may really crystallise or unmix. VASP then calculated the cells in r²SCAN+rVV10 at one k-point, without spin. A cell counts as relaxed if no force is over 0.15 eV/Å. A learned potential proposes how the ions follow a strain or a field, and directions in which it slides are pinned. That can leave one cell's modulus a fifth too high. The moduli are Voigt's averages, an upper bound. Neighbours are counted within 0.4 Å of the sum of their covalent radii but not across four-membered rings, and their means are over the atoms other than hydrogen. The mean bond length averages each kind of bond's median, and leaves out bonds to hydrogen. The formation energy is from the elements' crystals and molecules, whose runs had their own cutoff and k-meshes, with no correction. The electrons' responses are plain r²SCAN's. The spectrum is of independent electrons on a finer mesh, with the empty bands raised by HSE06's shift. The index is at 633 nm, from ε∞ in a finite field, with that spectrum's dispersion. A defect's absorption can pull a cell's index below √ε∞.", "check_against_measurements": {"summary": "Against measurements on deposited films, at their measured densities, this method's mean error, and its root-mean-square error in a change, were: Young's modulus 15% high and 31% (9 cases, and 4 with no value); index 31% high and 76% (10 cases, and 7 with no value); dielectric constant κ 4% low and 23% (13 cases, and 1 with no value). Over amorphous materials of all sorts, they were 1% high and 2% for 50 bond lengths, and 1% high and 13% for 53 coordination numbers. The index did no better than predicting no change. No formation energy or thermal conductivity was compared.", "properties": {"Young's modulus": {"bar": "missed, with an error in a change of 31%, against a bar of 22% and 143% for predicting no change", "least_change_taken_as_resolved": "37%"}, "dielectric constant κ": {"bar": "missed, with an error in a change of 23%, against a bar of 15% and 40% for predicting no change", "least_change_taken_as_resolved": "27%"}, "mean bond length": {"bar": "missed, with an error in a change of 2.7% among films, against a bar of 2% and 22% for predicting no change", "least_change_taken_as_resolved": "4%"}, "mean coordination number": {"bar": "missed, with an error in a change of 13% (15% among films), against a bar of 10% and 69% for predicting no change", "least_change_taken_as_resolved": "17%"}}, "failed": {"refractive index": "an error in a change of 76%, against a bar of 3.5% and 18% for predicting no change"}}, "caution": "Some of these results are doubtful; see the notes after them.", "density_g_per_cm3": {"mean": 1.929, "standard_error": 0.0, "cells": 5}, "youngs_modulus_gpa": {"mean": 112.826, "standard_error": 6.263, "cells": 5}, "mean_coordination": {"mean": 3.428, "standard_error": 0.019, "cells": 5}, "mean_bond_length_angstrom": {"mean": 1.635, "standard_error": 0.009, "cells": 5}, "formation_energy_ev_per_atom": {"mean": 0.214, "standard_error": 0.02, "cells": 5}, "pressure_gpa": {"mean": 2.13, "standard_error": 1.028, "cells": 5}, "reuss_lower_bound_on_youngs_modulus_gpa": 81.034, "neighbours": {"C": {"C": {"number": 2.354, "median_distance_angstrom": 1.438}, "H": {"number": 0.488, "median_distance_angstrom": 1.092}, "Si": {"number": 0.46, "median_distance_angstrom": 1.888}}, "H": {"C": {"number": 0.895, "median_distance_angstrom": 1.092}, "Si": {"number": 0.105, "median_distance_angstrom": 1.477}}, "Si": {"C": {"number": 2.195, "median_distance_angstrom": 1.888}, "H": {"number": 0.273, "median_distance_angstrom": 1.477}, "Si": {"number": 1.558, "median_distance_angstrom": 2.339}}}, "notes_on_the_results": {"remarks": ["1 of the 6 melts ended with crystallites or stacked layers, and is left out.", "Cell 1 gave no response to a field. Its gap in r²SCAN is under 0.25 eV, which is too narrow for a finite field.", "Cell 3 gave no response to a field. Its ε∞ was very uneven or far too large, as a level in the gap can make it, and is left out.", "Cell 4 gave no response to a field. Its gap in r²SCAN is under 0.25 eV, which is too narrow for a finite field.", "HSE06's highest filled and lowest empty levels at Γ, which may be a defect's, lie 0.42, 0.63, 0.37 eV apart in the cells. It puts the six levels on each side of the gap 0.52 eV further apart, on average, than r²SCAN does."]}, "run_times": ["melt and quenches on learned NEPs in LAMMPS, and an anneal on PET-MAD-S 1.6, 6 runs (128 to 130 atoms): 4,321 to 5,590 s each on 4 vCPUs (Intel Xeon).", "r²SCAN+rVV10 relaxation in VASP, 5 runs (128 to 130 atoms): 338 to 735 s each on 16 vCPUs (AMD EPYC, Intel Xeon).", "r²SCAN response to a field in VASP, with no result, 2 runs: 60 to 104 s each on 16 vCPUs (AMD EPYC, Intel Xeon).", "r²SCAN+rVV10 elastic constants in VASP, 5 runs (128 to 130 atoms): 651 to 1,120 s each on 16 vCPUs (AMD EPYC, Intel Xeon).", "HSE06 levels in VASP, 3 runs (128 to 130 atoms): 78 to 114 s each on 16 vCPUs (AMD EPYC, Intel Xeon).", "r²SCAN optical spectrum in VASP, 3 runs (128 to 130 atoms): 369 to 629 s each on 16 vCPUs (AMD EPYC).", "r²SCAN response to a field in VASP (128 atoms): 2,878 s on 16 vCPUs (AMD EPYC).", "r²SCAN+rVV10 force constants in VASP (128 atoms): 2,181 s on 16 vCPUs (AMD EPYC)."]}